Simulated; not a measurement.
{"formula": "SrFeSn3", "space_group": "I4mm", "property": "orbital make-up of the electronic states", "method": {"name": "r²SCAN, with Löwdin's projections of the states", "program": "our DFT code", "known_error": "In our tests on 61 crystals, our DFT code and VASP agreed within 0.05 eV on a centre and 1 point on a share nine times in ten, but another choice of orbitals often changes a share by 10 to 60% of itself, and typically moves a centre by 0.1 eV, or by 0.3 for an early metal's d and 0.7 for a metal's p."}, "notes": ["Our DFT code projects the states on free atoms' orbitals, made orthogonal by Löwdin's method, and our own script averages over energy, so counts and shares are approximate.", "A shell's centre is the mean energy of the middle 80% of its filled states, over all its element's atoms, and its marks are the means around their 10% and 90% points. Its count includes its share of the bonds, so a formally empty shell has one too.", "Energies are from the Fermi level, and states are counted down to −12 eV, or −17 for Sn 5s and Sn 5p. A shell may have gaps between its marks, so its centre is a mean and needn't be a level. Weight in a distant band can pull a mark far out, and the centre too.", "Densities of states are of both spins, and are converged to about 5%, except beside narrow peaks and in dips. Those at the Fermi level are averaged over about 0.1 eV, so beside a steep edge they take in its tail.", "The rest of the states lies in shells that aren't named, such as most elements' outer s, or in no orbital, as between the atoms. Most metals' empty p shells aren't projected on, so their neighbours' counts and shares take in part of that weight.", "The empty d shell of Sr is projected on for the shares, and not for the counts.", "The d shell of Sr is wide enough to take in part of the neighbours' states, so its weight at the Fermi level can be too high.", "These states are calculated without spin–orbit coupling, which would split Sn 5p.", "The remaining notes are on the crystal's structure and ground state.", "r²SCAN puts the magnetic metals Cr, Fe and Co too low in energy beside many of their compounds, so one that has been made can seem unstable, most of all where that element is among its competing phases. r²SCAN puts grey tin, the reference for Sn, about 0.1 eV per atom too far below white tin, the metal (against the real difference in Mehl et al., arXiv:2010.07168). So a metal's formation energy can be about 0.1 eV too high for each Sn atom, as our fit to measured intermetallics also finds, with a wide scatter. That changes its energy above the hull only where elemental Sn is a competing phase.", "r²SCAN can give a metal moments that are too large, or that the real one lacks, and can choose the wrong order."], "values": {"filled_shells": {"Fe 3d": {"electrons_per_atom": 6.8, "centre_eV": -2.36, "lower_mark_eV": -3.6, "upper_mark_eV": -0.5}, "Sn 5s": {"electrons_per_atom": 1.6, "centre_eV": -7.19, "lower_mark_eV": -9.6, "upper_mark_eV": -2.8}, "Sn 5p": {"electrons_per_atom": 2.9, "centre_eV": -2.65, "lower_mark_eV": -6.6, "upper_mark_eV": -0.6}}, "states_at_the_fermi_level_per_eV_per_atom": 0.58, "mean_states_per_eV_per_atom_in_ranges_from_the_fermi_level": {"−1.5 to 0 eV": 0.67, "−0.3 to 0 eV": 0.6, "0 to 0.3 eV": 0.63, "0 to 1.5 eV": 0.53}, "shares_at_the_fermi_level_percent": {"Sn 5p": 41, "Fe 3d": 35, "Sr 4d": 12, "Sn 5s": 6, "the rest": 6}, "states_at_the_fermi_level_per_eV_per_atom_of_its_element": {"Sr 4d": 0.34, "Fe 3d": 1.02, "Sn 5s": 0.06, "Sn 5p": 0.39}}, "structure": {"cell": {"a": 4.85, "c": 10.99}, "sites": [["Sr", "2a", 0, 0, 0], ["Fe", "2a", 0, 0, 0.3302], ["Sn", "2a", 0, 0, 0.5597], ["Sn", "4b", 0, 0.5, 0.2453]], "relaxed_in": "r²SCAN", "starting_structure": "a calculated one from the Alexandria database"}, "ground_state": {"method": "r²SCAN", "program": "our DFT code", "energy_above_hull_meV_per_atom": 170, "magnetic_order": "ferromagnetic"}, "notes_on_the_results": {"notes": ["Within 1.5 eV of the Fermi level the density of states, per eV and atom and averaged over about 0.1 eV, is highest (1.00) at −0.60 eV. It stays above half of that from −1.38 to +0.33 eV. Within 1.5 eV of the Fermi level it is lowest (0.28) at +0.55 eV."]}, "run_times": {"this_property": ["Our DFT code, r²SCAN single point with density of states, 2 runs (5 atoms, 8×8×8 k-mesh, 15×15×15 k-mesh for the density of states, spin-polarised): 64 to 72 s each on 16 vCPUs (Intel Xeon).", "Of these, the runs added for the analysis of the shells (methods run: r²SCAN) used 19 vCPU-minutes.", "Of these, the runs added for the analysis of the Fermi level (methods run: r²SCAN) used 17 vCPU-minutes.", "A calculation may also rest on runs that weren't added for it."]}}